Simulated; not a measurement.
{"formula": "Ge2Ta2O8(SO4)", "space_group": "Cc", "property": "band gap under pressure", "method": {"name": "r²SCAN, from cells of slightly less and more volume with the shape and atoms relaxed, at 0 K", "program": "dft", "known_error": "In our tests of r²SCAN on nine mostly stiff crystals without moments, the gap's dE/d ln V was on average 1.0 eV from the measured one and its dE/dP 7 meV per GPa, though a soft crystal's error per GPa can be many times that."}, "notes": ["The slopes leave out spin–orbit coupling, which can change them.", "The remaining notes are on the crystal's structure and ground state.", "In a wide-gap oxide of Ti, V, Nb, Ta, Mo or W, the gap in r²SCAN is typically 0 to 15% below the measured edge of absorption, by our tests.", "With spin–orbit coupling a gap in r²SCAN is usually too narrow, so it needn't be nearer the real one than the gap without."], "caution": "Some of these results are doubtful; see the notes after them.", "values": {"gap_slope_with_pressure_meV_per_GPa": null, "gap_slope_with_log_volume_eV": null, "least_direct_gap_slope_with_log_volume_eV": null, "hydrostatic_bulk_modulus_GPa": null}, "structure": {"cell": {"a": 15.599, "b": 8.957, "c": 9.35, "beta": 126.04}, "sites": [["Ge", "4a", 0, 0.0316, 0], ["Ge", "4a", 0.1438, 0.3919, 0.517], ["Ta", "4a", 0.1202, 0.2514, 0.841], ["Ta", "4a", 0.3889, 0.2609, 0.6722], ["S", "4a", 0.3609, 0.1065, 0.0084], ["O", "4a", 0.0221, 0.3272, 0.3392], ["O", "4a", 0.0769, 0.0875, 0.6758], ["O", "4a", 0.0759, 0.14, 0.963], ["O", "4a", 0.1537, 0.3694, 0.7096], ["O", "4a", 0.1509, 0.4189, 0.9887], ["O", "4a", 0.2383, 0.2861, 0.5216], ["O", "4a", 0.2721, 0.1789, 1.0027], ["O", "4a", 0.3541, 0.0544, 0.5296], ["O", "4a", 0.3494, 0.1347, 0.8448], ["O", "4a", 0.4093, 0.428, 0.8103], ["O", "4a", 0.4223, 0.3532, 0.5327], ["O", "4a", 0.4591, 0.1689, 0.1651]], "relaxed_in": "r²SCAN", "starting_structure": "a guess, made by putting other elements into another crystal's structure, and relaxing or resizing it with learned potentials"}, "ground_state": {"method": "r²SCAN", "program": "dft", "energy_above_hull_meV_per_atom": 5, "band_gap_eV": 4.69, "band_gap_with_spin_orbit_eV": 4.58, "magnetic_order": "none"}, "notes_on_the_results": {"notes": ["Under pressure the structure rearranges, with atoms moving by up to 0.13 Å, so the numbers that follow may be far off, and don't count as results. With 2% less and more volume (steps of 0.02 in ln V), and the shape and atoms relaxed, the pressure changes by +0.79 and −0.98 GPa, which is a bulk modulus of 44.1 GPa. Each 1% of volume changes a by −0.01%, b by 0.01% and c by 0.48%, and the angles too. The r²SCAN gap changes by +10 meV when squeezed and by −27 meV when stretched. Those make no single slope. The squeezed side alone gives a dE/d ln V of −0.51 eV and the stretched side −1.34, and neither counts as a result. The least direct gap changes by +8 meV when squeezed and by −19 meV when stretched. Those make no single slope. The squeezed side alone gives a dE/d ln V of −0.42 eV and the stretched side −0.96, and neither counts as a result.", "Its elastic constants didn't settle whether the structure is mechanically stable, and these results are for it with its symmetry kept.", "The remaining notes are on the crystal's structure and ground state.", "The ground state's band edges weren't searched for again with spin–orbit coupling, so its gap with that may be too wide."]}, "run_times": {"this_property": ["r²SCAN relaxation in a fixed cell, 7 runs (34 atoms, 72 k-points): from 37 s (2 steps) to 1.8 min (7 steps) on 16 vCPUs (AMD EPYC), summing to 9.6 min.", "r²SCAN single point with band energies, 3 runs (34 atoms, 24 k-points): from 26 s (bands at 37 k-points) to 34 s (bands at 52 k-points) on 16 vCPUs (AMD EPYC), summing to 93 s.", "Together these used 3.0 vCPU-hours."]}}